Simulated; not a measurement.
{"material": "amorphous As₄₈Ga₁₇Se₃₅", "nominal_atomic_percent": {"As": 48.0, "Ga": 17.0, "Se": 35.0}, "how_its_cells_were_made": "A learned potential (a NEP) cooled 6 melts of about 100 atoms (starting temperature 1200 K) at 0.7 K/ps, under 0.3 GPa, and another, PET-MAD, annealed them. VASP, in r²SCAN+rVV10 without spin, then relaxed each glass's atoms and volume at 0 K. The melts were cooled under a load, which was chosen to bring six trial glasses near their measured densities. So fast a quench leaves more disorder than a real glass has, and the composition may really crystallise or unmix.", "caution": "Some of these results are doubtful; see the notes after them.", "cell": "Number 5 of 6. One cell's values scatter about the glass's.", "atoms_in_the_cell": {"As": 47, "Ga": 17, "Se": 34}, "structure": {"method": "A learned potential's quench, last relaxed in r²SCAN+rVV10 by our DFT code.", "cubic_cell_side_angstrom": 13.653, "positions_angstrom": {"As": [[7.97, 2.44, 2.24], [8.37, 7.76, 1.41], [8.45, 0.24, 5.22], [12.28, 11.6, 3.04], [4.02, 7.29, 5.26], [8.97, 5.56, 2.63], [8.97, 7.15, 5.13], [9.64, 3.83, 0.99], [2.77, 13.63, 6.87], [13.46, 7.34, 12.06], [2.59, 4.43, 4.85], [10.77, 10.91, 13.12], [5.35, 5.59, 1.83], [9.69, 12.74, 11.78], [12.86, 0.28, 13.62], [0.25, 6.14, 2.3], [6.74, 11.38, 10.81], [12.97, 3.01, 4.23], [10.01, 4.04, 10.46], [13.27, 3.8, 1.9], [11.52, 6.62, 2.8], [11.46, 1.75, 12.06], [5.18, 7.78, 3.11], [13.21, 3.51, 12.32], [11.33, 1.48, 3.14], [1.98, 2.79, 1.72], [10.45, 9.92, 3.28], [10.96, 12.71, 1.17], [7.67, 4.51, 13.37], [2.98, 4.93, 2.46], [9.32, 2.43, 4.29], [8.39, 10.32, 0.09], [7.52, 8.52, 3.65], [3.07, 10.36, 2.63], [6.86, 4.35, 3.43], [12.25, 5.05, 10.63], [11.29, 8.07, 4.78], [11.12, 13.21, 4.66], [7.6, 9.18, 11.65], [0.62, 6.03, 4.76], [1.84, 8.24, 4.61], [8.82, 5.82, 11.63], [2.63, 8.4, 1.15], [7.47, 12.5, 12.93], [5.27, 12.96, 7.13], [10.79, 8.42, 1.31], [1.64, 2.17, 4.14]], "Ga": [[1.39, 11.17, 13.01], [9.64, 5.13, 8.31], [4.19, 9.53, 13.3], [13.2, 4.47, 8.46], [10.96, 1.78, 7.71], [2.38, 7.22, 9.09], [12.44, 8.36, 8.51], [7.51, 10.86, 4.69], [1.29, 9.86, 6.47], [4.67, 9.14, 6.7], [4.1, 13.1, 0.85], [6.06, 6.2, 8.29], [5.6, 3.49, 10.93], [4.98, 2.05, 13.46], [0.88, 1.39, 9.52], [6.92, 2.47, 7.71], [8.7, 8.61, 7.06]], "Se": [[5.82, 7.97, 12.71], [11.29, 4.11, 6.89], [13.37, 12.4, 11.88], [9.1, 10.85, 6.45], [3.84, 5.47, 8.35], [0.37, 6.68, 7.76], [1.81, 12.02, 5.39], [9.01, 11.46, 9.88], [2.91, 9.53, 8.34], [7.81, 12.7, 3.23], [7.32, 2.34, 12.34], [12.68, 10.24, 7.1], [12.09, 0.91, 9.81], [12.89, 9.19, 10.69], [6.52, 8.58, 8.21], [1.97, 6.63, 11.39], [6.03, 1.2, 5.7], [4.26, 0.13, 12.26], [1.46, 2.3, 11.65], [12.5, 0.37, 6.44], [8.79, 1.22, 8.45], [5.03, 2.16, 9.08], [3.19, 10.71, 11.58], [1.19, 2.96, 7.75], [1.87, 12.27, 1.55], [5.15, 11.19, 5.41], [4.8, 1.36, 2.1], [0.48, 9.15, 0.37], [2.09, 13.02, 9.06], [5.22, 11.01, 1.46], [10.07, 7.54, 8.75], [6.64, 5.69, 10.57], [4.16, 4.15, 12.73], [7.55, 4.78, 6.98]]}}, "density": {"method": "The volume that VASP's r²SCAN+rVV10 gave after the learned potential's quench.", "known_error": "It was about 4% under the measured density in 32 chalcogenide glasses and films.", "g_per_cm3": 4.82}, "thermal_conductivity": {"method": "Calculated by the harmonic theory of Allen and Feldman, in r²SCAN+rVV10 without spin, by our plane-wave PAW DFT code. That relaxed the cell's atoms again at its volume, to 0.003 eV/Å, and found its force constants by perturbation theory, at 420 eV and Γ. They were interpolated to 4×4×4 wavevectors. The long-ranged forces of the Born charges are left out in this cell, where the filled and empty levels at that k-point, which may be a defect's, lie within 0.5 eV, and the levels there are smeared by 0.05 eV. A mode's diffusivity sums its couplings to the others by the heat flux, and we gave that sum's delta function a Gaussian's standard deviation of 0.49 meV, which is four spacings of the lower half of the modes. The modes have Bose–Einstein statistics, and the structure is frozen at every temperature. Anharmonicity, the long free paths of sound waves, any electrons' heat and a film's interfaces are left out.", "known_error": "It usually reads low, and it failed its check on changes. For about 35 chalcogenide glasses and films at room temperature, it gave a median of about 0.75 of the measured value, and 0.6 to 1.15 for eight in ten. Most bulk selenides read about 0.7, as did Ge₂Sb₂Te₅, the best-measured film, while one laboratory's films and two Te-rich glasses mostly read high. It followed the changes among bulk Ge–Ga–Se glasses, but among like tellurides it did worse than assuming none. Other temperatures are unchecked, and many such glasses soften or crystallise below 600 K.", "at_300_k_w_per_m_k": 0.195, "along_x_y_and_z_at_300_k_w_per_m_k": [0.214, 0.212, 0.158], "by_temperature_w_per_m_k": {"100 K": 0.171, "150 K": 0.184, "200 K": 0.19, "250 K": 0.193, "300 K": 0.195, "400 K": 0.196, "500 K": 0.197, "600 K": 0.198}}, "notes_on_the_results": {"caution": ["Some or all of this glass's cells have partly unmixed, into domains about as wide as a cell. So the values can depend on the cell's size, and needn't be a uniform glass's."]}, "run_times": ["r²SCAN+rVV10 relaxation, perturbation theory and Allen–Feldman sums in our DFT code (98 atoms): 2,936 s on 16 vCPUs (AMD EPYC)."]}